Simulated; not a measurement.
{"material": "amorphous Ge₀.₈Mg₀.₂O₁.₈ on 4H-SiC", "family": "amorphous insulators on GaN and silicon carbide", "design": {"channel": "4H-SiC", "host": "Ge", "guest": "Mg", "share": 0.2, "nitrogen": 0}, "what": "one periodic stack of amorphous Ge₀.₈Mg₀.₂O₁.₈ and 4H-SiC(0001), with two interfaces", "formula": "Mg8C120Ge32H24O84Si120", "method": "Quenched from the melt with the learned potential PET-MAD, and partly relaxed in r²SCAN with the channel's inner planes held. The barriers use this stack's line-up, HSE06 edges for the channel, and dielectric-dependent PBE0 edges for the vibrating glass. The channel is two mirrored halves, whose backs are capped with hydrogen and face each other across a gap.", "check_against_measurements": {"summary": "Barriers for holes were compared with 18 photoemission values from three groups, mostly of simple oxides on GaN. A change of insulator within one group's values was 0.63 eV off, against 1.03 eV for predicting no change, but among the metal oxides alone it was hardly better than predicting no change. Barriers for electrons failed the same check (1.6 eV off, no better than no change), and oxynitrides, the interface's own dipole and the other properties are unchecked.", "properties": {"barrier for holes": {"bar": "missed, with an error in a change of 0.63 eV, where 0.5 was allowed and predicting no change gives 1.03", "least_change_taken_as_resolved": "0.65 eV"}}, "failed": {"barrier for electrons": "an error in a change of 1.63 eV, against a bar of 0.50 and 1.60 for predicting no change"}}, "known_limit": "Against 12 measured cases on GaN and SiC, ten of this method's conduction edges were within about 0.8 eV, as often high as low. MgO's was about 3 eV too low, and that of an oxide of Al and Ti 1.5 eV too high. So a change in the barrier for electrons between insulators was no better than predicting none.", "caveats": ["By our own rule, a cell is partly crystallised if its cations' strongest Bragg peak is over half a perfect crystal's. Glassy ones have 0.15 to 0.4 of it, and some lie between.", "The hybrid's gaps of these glasses can miss those of real films by about 2 eV either way. Silica's is 9.9 eV against a measured 8.9 (Afanas'ev and Stesmans, 2000), and MgO's barriers on GaN are 2.3 eV for holes and 0.1 for electrons, against a measured 1.2 and 2.8 (Supardan and colleagues, 2019)."], "quench_ps": 14.1, "partly_crystallised": false, "strongest_bragg_peak_of_the_cations": 0.242, "barriers_ev": {"electrons": -0.364, "holes": 3.313}, "r2scan_gap_at_one_k_point_ev": 1.828, "largest_force_left_ev_angstrom": 0.075, "structure_from_learned_potential": {"lattice_angstrom": [[9.228, 5.328, 0.0], [-9.228, 5.328, 0.0], [0.0, 0.0, 46.545]], "sites_fractional": [["Si", 0.9978, 0.5006, 0.5888], ["Si", 0.169, 0.8346, 0.5895], ["Si", 0.9972, 0.9987, 0.5887], ["Si", 0.1689, 0.3341, 0.5892], ["Si", 0.3339, 0.6729, 0.5878], ["Si", 0.333, 0.1678, 0.5882], ["Si", 0.5044, 0.5066, 0.59], ["Si", 0.6665, 0.8389, 0.5897], ["Si", 0.4995, 0.9988, 0.588], ["Si", 0.6699, 0.3351, 0.5886], ["Si", 0.8351, 0.667, 0.5883], ["Si", 0.8309, 0.1641, 0.5895], ["C", 0.1643, 0.6668, 0.5748], ["C", 0.3341, 0.0018, 0.5753], ["C", 0.166, 0.1672, 0.5755], ["C", 0.3345, 0.5025, 0.5762], ["C", 0.5009, 0.835, 0.5742], ["C", 0.5016, 0.3363, 0.5762], ["C", 0.6691, 0.6716, 0.5761], ["C", 0.8335, 0.0009, 0.5749], ["C", 0.6661, 0.1669, 0.5754], ["C", 0.8334, 0.5001, 0.5745], ["C", 0.0021, 0.8346, 0.5758], ["C", 0.0006, 0.3331, 0.5767], ["Si", 0.1658, 0.6667, 0.5347], ["Si", 0.3334, 0.0001, 0.5347], ["Si", 0.1662, 0.1668, 0.5347], ["Si", 0.3336, 0.5004, 0.5351], ["Si", 0.5004, 0.8336, 0.5344], ["Si", 0.5005, 0.3341, 0.5351], ["Si", 0.6669, 0.6677, 0.5352], ["Si", 0.8331, 0.9999, 0.5348], ["Si", 0.6665, 0.1665, 0.5348], ["Si", 0.8334, 0.5, 0.5344], ["Si", 0.0004, 0.8334, 0.535], ["Si", 0.0002, 0.3332, 0.5352], ["C", 0.1667, 0.5, 0.5213], ["C", 0.3333, 0.8333, 0.5213], ["C", 0.1667, 1.0, 0.5213], ["C", 0.3333, 0.3333, 0.5213], ["C", 0.5, 0.6667, 0.5213], ["C", 0.5, 0.1667, 0.5213], ["C", 0.6667, 0.5, 0.5213], ["C", 0.8333, 0.8333, 0.5213], ["C", 0.6667, 1.0, 0.5213], ["C", 0.8333, 0.3333, 0.5213], ["C", 0.0, 0.6667, 0.5213], ["C", 0.0, 0.1667, 0.5213], ["Si", 0.1667, 0.5, 0.4806], ["Si", 0.3333, 0.8333, 0.4806], ["Si", 0.1667, 1.0, 0.4806], ["Si", 0.3333, 0.3333, 0.4806], ["Si", 0.5, 0.6667, 0.4806], ["Si", 0.5, 0.1667, 0.4806], ["Si", 0.6667, 0.5, 0.4806], ["Si", 0.8333, 0.8333, 0.4806], ["Si", 0.6667, 1.0, 0.4806], ["Si", 0.8333, 0.3333, 0.4806], ["Si", 0.0, 0.6667, 0.4806], ["Si", 0.0, 0.1667, 0.4806], ["C", 0.1667, 0.6667, 0.467], ["C", 0.3333, 0.0, 0.467], ["C", 0.1667, 0.1667, 0.467], ["C", 0.3333, 0.5, 0.467], ["C", 0.5, 0.8333, 0.467], ["C", 0.5, 0.3333, 0.467], ["C", 0.6667, 0.6667, 0.467], ["C", 0.8333, 0.0, 0.467], ["C", 0.6667, 0.1667, 0.467], ["C", 0.8333, 0.5, 0.467], ["C", 0.0, 0.8333, 0.467], ["C", 0.0, 0.3333, 0.467], ["Si", 0.1667, 0.6667, 0.4265], ["Si", 0.3333, 0.0, 0.4265], ["Si", 0.1667, 0.1667, 0.4265], ["Si", 0.3333, 0.5, 0.4265], ["Si", 0.5, 0.8333, 0.4265], ["Si", 0.5, 0.3333, 0.4265], ["Si", 0.6667, 0.6667, 0.4265], ["Si", 0.8333, 0.0, 0.4265], ["Si", 0.6667, 0.1667, 0.4265], ["Si", 0.8333, 0.5, 0.4265], ["Si", 0.0, 0.8333, 0.4265], ["Si", 0.0, 0.3333, 0.4265], ["C", 1.0, 0.5, 0.4131], ["C", 0.1667, 0.8333, 0.4131], ["C", 0.0, 0.0, 0.4131], ["C", 0.1667, 0.3333, 0.4131], ["C", 0.3333, 0.6667, 0.4131], ["C", 0.3333, 0.1667, 0.4131], ["C", 0.5, 0.5, 0.4131], ["C", 0.6667, 0.8333, 0.4131], ["C", 0.5, 1.0, 0.4131], ["C", 0.6667, 0.3333, 0.4131], ["C", 0.8333, 0.6667, 0.4131], ["C", 0.8333, 0.1667, 0.4131], ["Si", 1.0, 0.5, 0.3724], ["Si", 0.1667, 0.8333, 0.3724], ["Si", 0.0, 0.0, 0.3724], ["Si", 0.1667, 0.3333, 0.3724], ["Si", 0.3333, 0.6667, 0.3724], ["Si", 0.3333, 0.1667, 0.3724], ["Si", 0.5, 0.5, 0.3724], ["Si", 0.6667, 0.8333, 0.3724], ["Si", 0.5, 1.0, 0.3724], ["Si", 0.6667, 0.3333, 0.3724], ["Si", 0.8333, 0.6667, 0.3724], ["Si", 0.8333, 0.1667, 0.3724], ["C", 0.1667, 0.6667, 0.3588], ["C", 0.3333, 0.0, 0.3588], ["C", 0.1667, 0.1667, 0.3588], ["C", 0.3333, 0.5, 0.3588], ["C", 0.5, 0.8333, 0.3588], ["C", 0.5, 0.3333, 0.3588], ["C", 0.6667, 0.6667, 0.3588], ["C", 0.8333, 0.0, 0.3588], ["C", 0.6667, 0.1667, 0.3588], ["C", 0.8333, 0.5, 0.3588], ["C", 0.0, 0.8333, 0.3588], ["C", 0.0, 0.3333, 0.3588], ["H", 0.1667, 0.6667, 0.3359], ["H", 0.3333, 0.0, 0.3359], ["H", 0.1667, 0.1667, 0.3359], ["H", 0.3333, 0.5, 0.3359], ["H", 0.5, 0.8333, 0.3359], ["H", 0.5, 0.3333, 0.3359], ["H", 0.6667, 0.6667, 0.3359], ["H", 0.8333, 0.0, 0.3359], ["H", 0.6667, 0.1667, 0.3359], ["H", 0.8333, 0.5, 0.3359], ["H", 0.0, 0.8333, 0.3359], ["H", 0.0, 0.3333, 0.3359], ["Si", 0.0025, 0.5004, 0.0011], ["Si", 0.1724, 0.8368, 0.0001], ["Si", 0.0065, 0.0116, 0.9986], ["Si", 0.1682, 0.3371, 0.9991], ["Si", 0.3349, 0.6729, 0.9993], ["Si", 0.339, 0.174, 0.0013], ["Si", 0.4973, 0.5002, 0.9978], ["Si", 0.6693, 0.8383, 0.9996], ["Si", 0.5018, 0.0048, 0.0014], ["Si", 0.6711, 0.3407, 1.0], ["Si", 0.8347, 0.6658, 0.9987], ["Si", 0.8346, 0.1708, 0.0017], ["C", 0.1683, 0.669, 0.0138], ["C", 0.3355, 0.0042, 0.014], ["C", 0.1706, 0.1726, 0.0137], ["C", 0.334, 0.5049, 0.0126], ["C", 0.502, 0.8366, 0.0137], ["C", 0.5045, 0.3398, 0.0138], ["C", 0.6674, 0.6689, 0.0116], ["C", 0.8362, 0.0033, 0.0135], ["C", 0.6681, 0.172, 0.0142], ["C", 0.8375, 0.5038, 0.014], ["C", 0.0022, 0.8382, 0.0111], ["C", 0.0018, 0.3347, 0.014], ["Si", 0.1671, 0.667, 0.0541], ["Si", 0.3336, 0.0006, 0.0543], ["Si", 0.1671, 0.1678, 0.054], ["Si", 0.3335, 0.5008, 0.0534], ["Si", 0.5002, 0.8334, 0.0541], ["Si", 0.5009, 0.3349, 0.054], ["Si", 0.6664, 0.6667, 0.0531], ["Si", 0.8339, 0.0002, 0.054], ["Si", 0.6667, 0.1678, 0.0544], ["Si", 0.8339, 0.5007, 0.0542], ["Si", 0.0001, 0.8342, 0.0531], ["Si", 0.0005, 0.3335, 0.0543], ["C", 0.1667, 0.5, 0.0675], ["C", 0.3333, 0.8333, 0.0675], ["C", 0.1667, 1.0, 0.0675], ["C", 0.3333, 0.3333, 0.0675], ["C", 0.5, 0.6667, 0.0675], ["C", 0.5, 0.1667, 0.0675], ["C", 0.6667, 0.5, 0.0675], ["C", 0.8333, 0.8333, 0.0675], ["C", 0.6667, 1.0, 0.0675], ["C", 0.8333, 0.3333, 0.0675], ["C", 0.0, 0.6667, 0.0675], ["C", 0.0, 0.1667, 0.0675], ["Si", 0.1667, 0.5, 0.1082], ["Si", 0.3333, 0.8333, 0.1082], ["Si", 0.1667, 1.0, 0.1082], ["Si", 0.3333, 0.3333, 0.1082], ["Si", 0.5, 0.6667, 0.1082], ["Si", 0.5, 0.1667, 0.1082], ["Si", 0.6667, 0.5, 0.1082], ["Si", 0.8333, 0.8333, 0.1082], ["Si", 0.6667, 1.0, 0.1082], ["Si", 0.8333, 0.3333, 0.1082], ["Si", 0.0, 0.6667, 0.1082], ["Si", 0.0, 0.1667, 0.1082], ["C", 0.1667, 0.6667, 0.1217], ["C", 0.3333, 0.0, 0.1217], ["C", 0.1667, 0.1667, 0.1217], ["C", 0.3333, 0.5, 0.1217], ["C", 0.5, 0.8333, 0.1217], ["C", 0.5, 0.3333, 0.1217], ["C", 0.6667, 0.6667, 0.1217], ["C", 0.8333, 0.0, 0.1217], ["C", 0.6667, 0.1667, 0.1217], ["C", 0.8333, 0.5, 0.1217], ["C", 0.0, 0.8333, 0.1217], ["C", 0.0, 0.3333, 0.1217], ["Si", 0.1667, 0.6667, 0.1623], ["Si", 0.3333, 0.0, 0.1623], ["Si", 0.1667, 0.1667, 0.1623], ["Si", 0.3333, 0.5, 0.1623], ["Si", 0.5, 0.8333, 0.1623], ["Si", 0.5, 0.3333, 0.1623], ["Si", 0.6667, 0.6667, 0.1623], ["Si", 0.8333, 0.0, 0.1623], ["Si", 0.6667, 0.1667, 0.1623], ["Si", 0.8333, 0.5, 0.1623], ["Si", 0.0, 0.8333, 0.1623], ["Si", 0.0, 0.3333, 0.1623], ["C", 1.0, 0.5, 0.1757], ["C", 0.1667, 0.8333, 0.1757], ["C", 0.0, 0.0, 0.1757], ["C", 0.1667, 0.3333, 0.1757], ["C", 0.3333, 0.6667, 0.1757], ["C", 0.3333, 0.1667, 0.1757], ["C", 0.5, 0.5, 0.1757], ["C", 0.6667, 0.8333, 0.1757], ["C", 0.5, 1.0, 0.1757], ["C", 0.6667, 0.3333, 0.1757], ["C", 0.8333, 0.6667, 0.1757], ["C", 0.8333, 0.1667, 0.1757], ["Si", 1.0, 0.5, 0.2164], ["Si", 0.1667, 0.8333, 0.2164], ["Si", 0.0, 0.0, 0.2164], ["Si", 0.1667, 0.3333, 0.2164], ["Si", 0.3333, 0.6667, 0.2164], ["Si", 0.3333, 0.1667, 0.2164], ["Si", 0.5, 0.5, 0.2164], ["Si", 0.6667, 0.8333, 0.2164], ["Si", 0.5, 1.0, 0.2164], ["Si", 0.6667, 0.3333, 0.2164], ["Si", 0.8333, 0.6667, 0.2164], ["Si", 0.8333, 0.1667, 0.2164], ["C", 0.1667, 0.6667, 0.2299], ["C", 0.3333, 0.0, 0.2299], ["C", 0.1667, 0.1667, 0.2299], ["C", 0.3333, 0.5, 0.2299], ["C", 0.5, 0.8333, 0.2299], ["C", 0.5, 0.3333, 0.2299], ["C", 0.6667, 0.6667, 0.2299], ["C", 0.8333, 0.0, 0.2299], ["C", 0.6667, 0.1667, 0.2299], ["C", 0.8333, 0.5, 0.2299], ["C", 0.0, 0.8333, 0.2299], ["C", 0.0, 0.3333, 0.2299], ["H", 0.1667, 0.6667, 0.2529], ["H", 0.3333, 0.0, 0.2529], ["H", 0.1667, 0.1667, 0.2529], ["H", 0.3333, 0.5, 0.2529], ["H", 0.5, 0.8333, 0.2529], ["H", 0.5, 0.3333, 0.2529], ["H", 0.6667, 0.6667, 0.2529], ["H", 0.8333, 0.0, 0.2529], ["H", 0.6667, 0.1667, 0.2529], ["H", 0.8333, 0.5, 0.2529], ["H", 0.0, 0.8333, 0.2529], ["H", 0.0, 0.3333, 0.2529], ["O", 0.0987, 0.7502, 0.9157], ["O", 0.987, 0.4971, 0.6243], ["Ge", 0.8611, 0.9068, 0.8365], ["O", 0.3978, 0.112, 0.9181], ["O", 0.3567, 0.5394, 0.6674], ["Mg", 0.5404, 0.249, 0.6593], ["Ge", 0.3696, 0.7859, 0.8186], ["O", 0.181, 0.5569, 0.9216], ["O", 0.5139, 0.8684, 0.6727], ["O", 0.3982, 0.3248, 0.6691], ["Ge", 0.6798, 0.5606, 0.8263], ["O", 0.6686, 0.475, 0.6668], ["O", 0.3687, 0.6711, 0.7246], ["O", 0.66, 0.729, 0.7515], ["Ge", 0.9553, 0.9779, 0.6605], ["Mg", 0.2812, 0.6594, 0.8842], ["Ge", 0.7547, 0.5031, 0.9381], ["Ge", 0.1363, 0.0886, 0.7633], ["O", 0.8245, 0.1675, 0.9662], ["O", 0.0002, 0.0012, 0.6236], ["O", 0.1781, 0.3361, 0.6259], ["O", 0.0382, 0.0019, 0.9095], ["O", 0.6872, 0.4417, 0.8548], ["O", 0.9965, 0.2484, 0.9193], ["O", 0.1881, 0.3258, 0.8336], ["O", 0.8305, 0.6405, 0.7232], ["Ge", 0.6711, 0.0154, 0.9513], ["O", 0.6743, 0.129, 0.7758], ["Mg", 0.8787, 0.5366, 0.8818], ["O", 0.8118, 0.9956, 0.6718], ["O", 0.044, 0.8889, 0.7644], ["O", 0.0471, 0.0233, 0.8441], ["Mg", 0.8347, 0.8608, 0.7744], ["O", 0.252, 0.1662, 0.7339], ["Ge", 0.3925, 0.6909, 0.689], ["O", 0.6643, 0.8554, 0.6244], ["O", 0.4664, 0.8372, 0.7857], ["O", 0.6775, 0.3519, 0.965], ["O", 0.3263, 0.6885, 0.6224], ["O", 0.0879, 0.5941, 0.8674], ["O", 0.9434, 0.5594, 0.674], ["Ge", 0.0847, 0.7168, 0.8434], ["O", 0.3322, 0.4715, 0.7778], ["Mg", 0.867, 0.1545, 0.7849], ["Ge", 0.0936, 0.1642, 0.9347], ["Ge", 0.5412, 0.2479, 0.8506], ["O", 0.5401, 0.5886, 0.8389], ["O", 0.2423, 0.7006, 0.6716], ["O", 0.4479, 0.6286, 0.895], ["O", 0.9734, 0.0862, 0.7614], ["O", 0.594, 0.2045, 0.8186], ["Ge", 0.4417, 0.261, 0.7308], ["O", 0.8174, 0.1516, 0.6241], ["O", 0.4557, 0.7953, 0.8518], ["Mg", 0.4486, 0.6566, 0.7596], ["Ge", 0.2079, 0.1724, 0.8312], ["O", 0.2499, 0.8524, 0.8278], ["O", 0.334, 0.6819, 0.9635], ["O", 0.8304, 0.6481, 0.9637], ["O", 0.9549, 0.597, 0.8177], ["Ge", 0.3301, 0.8494, 0.6457], ["O", 0.1604, 0.3385, 0.964], ["O", 0.5403, 0.9739, 0.7267], ["O", 0.9799, 0.77, 0.8652], ["O", 0.8406, 0.6576, 0.6231], ["Ge", 0.0066, 0.407, 0.9337], ["Mg", 0.3504, 0.5153, 0.9365], ["Ge", 0.9899, 0.8206, 0.9051], ["Ge", 0.4919, 0.034, 0.9049], ["O", 0.8203, 0.4115, 0.7701], ["O", 0.4799, 0.4862, 0.9631], ["O", 0.1853, 0.8411, 0.6244], ["O", 0.8151, 0.7415, 0.8162], ["O", 0.277, 0.2882, 0.9213], ["O", 0.9421, 0.8216, 0.6738], ["O", 0.514, 0.0072, 0.9661], ["Ge", 0.2322, 0.7458, 0.9388], ["O", 0.5123, 0.4468, 0.7302], ["O", 0.5059, 0.2102, 0.7613], ["O", 0.6571, 0.0454, 0.9154], ["O", 0.3614, 0.9947, 0.6705], ["O", 0.6861, 0.3448, 0.6241], ["O", 0.5571, 0.1218, 0.8717], ["Ge", 0.4271, 0.2735, 0.9352], ["O", 0.0232, 0.37, 0.7938], ["O", 0.5152, 0.2046, 0.7037], ["O", 0.2381, 0.1506, 0.7951], ["O", 0.3705, 0.8423, 0.9106], ["Ge", 0.6488, 0.3018, 0.786], ["O", 0.819, 0.6517, 0.9087], ["Ge", 0.5201, 0.5174, 0.6628], ["O", 0.0145, 0.0376, 0.9638], ["Ge", 0.1468, 0.81, 0.7513], ["O", 0.8135, 0.9795, 0.8081], ["O", 0.0071, 0.4967, 0.9659], ["O", 0.511, 0.5169, 0.6246], ["Ge", 0.5029, 0.0014, 0.7621], ["O", 0.3288, 0.1703, 0.6237], ["O", 0.622, 0.453, 0.7962], ["Ge", 0.8248, 0.5118, 0.6438], ["Ge", 0.9615, 0.7018, 0.6957], ["O", 0.1159, 0.1307, 0.6725], ["O", 0.3627, 0.2145, 0.8517], ["O", 0.603, 0.6624, 0.6896], ["Ge", 0.2132, 0.4381, 0.8043], ["O", 0.5865, 0.4089, 0.9186], ["O", 0.6721, 0.8599, 0.964], ["O", 0.4961, 0.9861, 0.6235], ["O", 0.2369, 0.6024, 0.8183], ["Ge", 0.512, 0.0336, 0.6936], ["Ge", 0.9829, 0.5128, 0.788], ["Ge", 0.2436, 0.2367, 0.6473], ["O", 0.1954, 0.8401, 0.9656], ["Ge", 0.5592, 0.7131, 0.8659], ["O", 0.8636, 0.431, 0.9182], ["Ge", 0.6581, 0.6216, 0.7228], ["Ge", 0.6887, 0.008, 0.6476], ["O", 0.1258, 0.7906, 0.7144], ["Mg", 0.1741, 0.5248, 0.6461], ["O", 0.3165, 0.9483, 0.7617], ["O", 0.3422, 0.1776, 0.9667], ["O", 0.6573, 0.1369, 0.6691], ["O", 0.1134, 0.6458, 0.7662], ["O", 0.7457, 0.8488, 0.867]]}, "structure_after_r2scan": {"lattice_angstrom": [[9.228, 5.328, 0.0], [-9.228, 5.328, 0.0], [0.0, 0.0, 46.545]], "sites_fractional": [["Si", 0.9963, 0.4977, 0.5885], ["Si", 0.1667, 0.8313, 0.589], ["Si", 0.9954, 0.9946, 0.5886], ["Si", 0.1672, 0.3304, 0.589], ["Si", 0.3323, 0.6694, 0.5875], ["Si", 0.3315, 0.1642, 0.5879], ["Si", 0.5026, 0.5028, 0.5898], ["Si", 0.6648, 0.8354, 0.5893], ["Si", 0.4976, 0.9953, 0.5879], ["Si", 0.668, 0.3313, 0.5882], ["Si", 0.8333, 0.6639, 0.5883], ["Si", 0.8298, 0.1613, 0.5893], ["C", 0.1631, 0.6641, 0.5747], ["C", 0.3326, 0.9988, 0.5752], ["C", 0.1642, 0.1637, 0.5756], ["C", 0.3331, 0.4994, 0.5763], ["C", 0.4993, 0.8319, 0.5742], ["C", 0.5, 0.3331, 0.5761], ["C", 0.6675, 0.6684, 0.5761], ["C", 0.8324, 0.9982, 0.575], ["C", 0.6647, 0.1637, 0.5754], ["C", 0.8317, 0.4975, 0.5744], ["C", 0.9999, 0.8312, 0.5757], ["C", 0.9995, 0.3305, 0.5767], ["Si", 0.1655, 0.6662, 0.5345], ["Si", 0.3332, 0.9997, 0.5346], ["Si", 0.1659, 0.1661, 0.5347], ["Si", 0.3333, 0.4999, 0.5351], ["Si", 0.5001, 0.8331, 0.5343], ["Si", 0.5003, 0.3335, 0.535], ["Si", 0.6667, 0.6673, 0.5351], ["Si", 0.833, 0.9995, 0.5347], ["Si", 0.6661, 0.1658, 0.5347], ["Si", 0.8331, 0.4996, 0.5344], ["Si", 0.0, 0.8328, 0.5349], ["Si", 0.0, 0.3326, 0.5352], ["C", 0.1667, 0.5, 0.5213], ["C", 0.3333, 0.8333, 0.5213], ["C", 0.1667, 1.0, 0.5213], ["C", 0.3333, 0.3333, 0.5213], ["C", 0.5, 0.6667, 0.5213], ["C", 0.5, 0.1667, 0.5213], ["C", 0.6667, 0.5, 0.5213], ["C", 0.8333, 0.8333, 0.5213], ["C", 0.6667, 1.0, 0.5213], ["C", 0.8333, 0.3333, 0.5213], ["C", 0.0, 0.6667, 0.5213], ["C", 0.0, 0.1667, 0.5213], ["Si", 0.1667, 0.5, 0.4806], ["Si", 0.3333, 0.8333, 0.4806], ["Si", 0.1667, 1.0, 0.4806], ["Si", 0.3333, 0.3333, 0.4806], ["Si", 0.5, 0.6667, 0.4806], ["Si", 0.5, 0.1667, 0.4806], ["Si", 0.6667, 0.5, 0.4806], ["Si", 0.8333, 0.8333, 0.4806], ["Si", 0.6667, 1.0, 0.4806], ["Si", 0.8333, 0.3333, 0.4806], ["Si", 0.0, 0.6667, 0.4806], ["Si", 0.0, 0.1667, 0.4806], ["C", 0.1667, 0.6667, 0.467], ["C", 0.3333, 0.0, 0.467], ["C", 0.1667, 0.1667, 0.467], ["C", 0.3333, 0.5, 0.467], ["C", 0.5, 0.8333, 0.467], ["C", 0.5, 0.3333, 0.467], ["C", 0.6667, 0.6667, 0.467], ["C", 0.8333, 0.0, 0.467], ["C", 0.6667, 0.1667, 0.467], ["C", 0.8333, 0.5, 0.467], ["C", 0.0, 0.8333, 0.467], ["C", 0.0, 0.3333, 0.467], ["Si", 0.1667, 0.6667, 0.4265], ["Si", 0.3333, 0.0, 0.4265], ["Si", 0.1667, 0.1667, 0.4265], ["Si", 0.3333, 0.5, 0.4265], ["Si", 0.5, 0.8333, 0.4265], ["Si", 0.5, 0.3333, 0.4265], ["Si", 0.6667, 0.6667, 0.4265], ["Si", 0.8333, 0.0, 0.4265], ["Si", 0.6667, 0.1667, 0.4265], ["Si", 0.8333, 0.5, 0.4265], ["Si", 0.0, 0.8333, 0.4265], ["Si", 0.0, 0.3333, 0.4265], ["C", 1.0, 0.5, 0.4131], ["C", 0.1667, 0.8333, 0.4131], ["C", 0.0, 0.0, 0.4131], ["C", 0.1667, 0.3333, 0.4131], ["C", 0.3333, 0.6667, 0.4131], ["C", 0.3333, 0.1667, 0.4131], ["C", 0.5, 0.5, 0.4131], ["C", 0.6667, 0.8333, 0.4131], ["C", 0.5, 1.0, 0.4131], ["C", 0.6667, 0.3333, 0.4131], ["C", 0.8333, 0.6667, 0.4131], ["C", 0.8333, 0.1667, 0.4131], ["Si", 1.0, 0.5, 0.3724], ["Si", 0.1667, 0.8333, 0.3724], ["Si", 0.0, 0.0, 0.3724], ["Si", 0.1667, 0.3333, 0.3724], ["Si", 0.3333, 0.6667, 0.3724], ["Si", 0.3333, 0.1667, 0.3724], ["Si", 0.5, 0.5, 0.3724], ["Si", 0.6667, 0.8333, 0.3724], ["Si", 0.5, 1.0, 0.3724], ["Si", 0.6667, 0.3333, 0.3724], ["Si", 0.8333, 0.6667, 0.3724], ["Si", 0.8333, 0.1667, 0.3724], ["C", 0.1667, 0.6667, 0.3588], ["C", 0.3333, 0.0, 0.3588], ["C", 0.1667, 0.1667, 0.3588], ["C", 0.3333, 0.5, 0.3588], ["C", 0.5, 0.8333, 0.3588], ["C", 0.5, 0.3333, 0.3588], ["C", 0.6667, 0.6667, 0.3588], ["C", 0.8333, 0.0, 0.3588], ["C", 0.6667, 0.1667, 0.3588], ["C", 0.8333, 0.5, 0.3588], ["C", 0.0, 0.8333, 0.3588], ["C", 0.0, 0.3333, 0.3588], ["H", 0.1667, 0.6667, 0.3359], ["H", 0.3333, 0.0, 0.3359], ["H", 0.1667, 0.1667, 0.3359], ["H", 0.3333, 0.5, 0.3359], ["H", 0.5, 0.8333, 0.3359], ["H", 0.5, 0.3333, 0.3359], ["H", 0.6667, 0.6667, 0.3359], ["H", 0.8333, 0.0, 0.3359], ["H", 0.6667, 0.1667, 0.3359], ["H", 0.8333, 0.5, 0.3359], ["H", 0.0, 0.8333, 0.3359], ["H", 0.0, 0.3333, 0.3359], ["Si", 0.0009, 0.5003, 0.0016], ["Si", 0.1704, 0.8327, 0.9996], ["Si", 0.0049, 0.0067, 0.9983], ["Si", 0.164, 0.3373, 0.9994], ["Si", 0.3332, 0.6688, 1.0], ["Si", 0.3379, 0.17, 0.0013], ["Si", 0.495, 0.4968, 0.9981], ["Si", 0.6686, 0.836, 0.9997], ["Si", 0.5001, 0.0018, 0.0016], ["Si", 0.6684, 0.3351, 0.0013], ["Si", 0.8308, 0.6601, 0.9978], ["Si", 0.8334, 0.1693, 0.0023], ["C", 0.1674, 0.6674, 0.0141], ["C", 0.3331, 0.0004, 0.0139], ["C", 0.1691, 0.1711, 0.0127], ["C", 0.3321, 0.5016, 0.013], ["C", 0.5009, 0.8339, 0.0136], ["C", 0.5022, 0.3363, 0.014], ["C", 0.6662, 0.6665, 0.0113], ["C", 0.8363, 0.0018, 0.0132], ["C", 0.6664, 0.1676, 0.0147], ["C", 0.835, 0.5012, 0.0142], ["C", 0.9998, 0.8338, 0.0104], ["C", 0.999, 0.3336, 0.0144], ["Si", 0.1669, 0.6668, 0.0543], ["Si", 0.3332, 0.9997, 0.0543], ["Si", 0.1669, 0.1677, 0.0537], ["Si", 0.3331, 0.5002, 0.0536], ["Si", 0.4999, 0.8328, 0.0541], ["Si", 0.5004, 0.3343, 0.0541], ["Si", 0.6664, 0.6663, 0.053], ["Si", 0.8341, 0.9999, 0.054], ["Si", 0.6664, 0.1669, 0.0547], ["Si", 0.8336, 0.5005, 0.0543], ["Si", 0.9996, 0.8332, 0.0529], ["Si", 0.9999, 0.3333, 0.0546], ["C", 0.1667, 0.5, 0.0675], ["C", 0.3333, 0.8333, 0.0675], ["C", 0.1667, 1.0, 0.0675], ["C", 0.3333, 0.3333, 0.0675], ["C", 0.5, 0.6667, 0.0675], ["C", 0.5, 0.1667, 0.0675], ["C", 0.6667, 0.5, 0.0675], ["C", 0.8333, 0.8333, 0.0675], ["C", 0.6667, 1.0, 0.0675], ["C", 0.8333, 0.3333, 0.0675], ["C", 0.0, 0.6667, 0.0675], ["C", 0.0, 0.1667, 0.0675], ["Si", 0.1667, 0.5, 0.1082], ["Si", 0.3333, 0.8333, 0.1082], ["Si", 0.1667, 1.0, 0.1082], ["Si", 0.3333, 0.3333, 0.1082], ["Si", 0.5, 0.6667, 0.1082], ["Si", 0.5, 0.1667, 0.1082], ["Si", 0.6667, 0.5, 0.1082], ["Si", 0.8333, 0.8333, 0.1082], ["Si", 0.6667, 1.0, 0.1082], ["Si", 0.8333, 0.3333, 0.1082], ["Si", 0.0, 0.6667, 0.1082], ["Si", 0.0, 0.1667, 0.1082], ["C", 0.1667, 0.6667, 0.1217], ["C", 0.3333, 0.0, 0.1217], ["C", 0.1667, 0.1667, 0.1217], ["C", 0.3333, 0.5, 0.1217], ["C", 0.5, 0.8333, 0.1217], ["C", 0.5, 0.3333, 0.1217], ["C", 0.6667, 0.6667, 0.1217], ["C", 0.8333, 0.0, 0.1217], ["C", 0.6667, 0.1667, 0.1217], ["C", 0.8333, 0.5, 0.1217], ["C", 0.0, 0.8333, 0.1217], ["C", 0.0, 0.3333, 0.1217], ["Si", 0.1667, 0.6667, 0.1623], ["Si", 0.3333, 0.0, 0.1623], ["Si", 0.1667, 0.1667, 0.1623], ["Si", 0.3333, 0.5, 0.1623], ["Si", 0.5, 0.8333, 0.1623], ["Si", 0.5, 0.3333, 0.1623], ["Si", 0.6667, 0.6667, 0.1623], ["Si", 0.8333, 0.0, 0.1623], ["Si", 0.6667, 0.1667, 0.1623], ["Si", 0.8333, 0.5, 0.1623], ["Si", 0.0, 0.8333, 0.1623], ["Si", 0.0, 0.3333, 0.1623], ["C", 1.0, 0.5, 0.1757], ["C", 0.1667, 0.8333, 0.1757], ["C", 0.0, 0.0, 0.1757], ["C", 0.1667, 0.3333, 0.1757], ["C", 0.3333, 0.6667, 0.1757], ["C", 0.3333, 0.1667, 0.1757], ["C", 0.5, 0.5, 0.1757], ["C", 0.6667, 0.8333, 0.1757], ["C", 0.5, 1.0, 0.1757], ["C", 0.6667, 0.3333, 0.1757], ["C", 0.8333, 0.6667, 0.1757], ["C", 0.8333, 0.1667, 0.1757], ["Si", 1.0, 0.5, 0.2164], ["Si", 0.1667, 0.8333, 0.2164], ["Si", 0.0, 0.0, 0.2164], ["Si", 0.1667, 0.3333, 0.2164], ["Si", 0.3333, 0.6667, 0.2164], ["Si", 0.3333, 0.1667, 0.2164], ["Si", 0.5, 0.5, 0.2164], ["Si", 0.6667, 0.8333, 0.2164], ["Si", 0.5, 1.0, 0.2164], ["Si", 0.6667, 0.3333, 0.2164], ["Si", 0.8333, 0.6667, 0.2164], ["Si", 0.8333, 0.1667, 0.2164], ["C", 0.1667, 0.6667, 0.2299], ["C", 0.3333, 0.0, 0.2299], ["C", 0.1667, 0.1667, 0.2299], ["C", 0.3333, 0.5, 0.2299], ["C", 0.5, 0.8333, 0.2299], ["C", 0.5, 0.3333, 0.2299], ["C", 0.6667, 0.6667, 0.2299], ["C", 0.8333, 0.0, 0.2299], ["C", 0.6667, 0.1667, 0.2299], ["C", 0.8333, 0.5, 0.2299], ["C", 0.0, 0.8333, 0.2299], ["C", 0.0, 0.3333, 0.2299], ["H", 0.1667, 0.6667, 0.2529], ["H", 0.3333, 0.0, 0.2529], ["H", 0.1667, 0.1667, 0.2529], ["H", 0.3333, 0.5, 0.2529], ["H", 0.5, 0.8333, 0.2529], ["H", 0.5, 0.3333, 0.2529], ["H", 0.6667, 0.6667, 0.2529], ["H", 0.8333, 0.0, 0.2529], ["H", 0.6667, 0.1667, 0.2529], ["H", 0.8333, 0.5, 0.2529], ["H", 0.0, 0.8333, 0.2529], ["H", 0.0, 0.3333, 0.2529], ["O", 0.082, 0.7137, 0.9158], ["O", 0.9843, 0.4924, 0.624], ["Ge", 0.8446, 0.8659, 0.8365], ["O", 0.3754, 0.0772, 0.916], ["O", 0.3535, 0.5311, 0.667], ["Mg", 0.5371, 0.2373, 0.659], ["Ge", 0.3532, 0.7484, 0.8185], ["O", 0.1697, 0.5278, 0.9229], ["O", 0.5107, 0.855, 0.6736], ["O", 0.3939, 0.3151, 0.6692], ["Ge", 0.6624, 0.5179, 0.8275], ["O", 0.6646, 0.465, 0.6664], ["O", 0.3543, 0.6494, 0.7246], ["O", 0.6459, 0.6977, 0.7521], ["Ge", 0.9531, 0.9676, 0.6604], ["Mg", 0.2656, 0.6242, 0.8859], ["Ge", 0.747, 0.473, 0.9393], ["Ge", 0.1231, 0.055, 0.7631], ["O", 0.8269, 0.1707, 0.9661], ["O", 0.9973, 0.9917, 0.6237], ["O", 0.1756, 0.3295, 0.6259], ["O", 0.0092, 0.9553, 0.9076], ["O", 0.6702, 0.3956, 0.855], ["O", 0.9854, 0.2153, 0.9193], ["O", 0.1673, 0.2868, 0.8327], ["O", 0.8228, 0.6184, 0.7236], ["Ge", 0.6715, 0.0144, 0.9516], ["O", 0.6596, 0.0932, 0.7765], ["Mg", 0.8718, 0.4853, 0.8845], ["O", 0.8108, 0.988, 0.6715], ["O", 0.031, 0.8554, 0.7651], ["O", 0.0304, 0.9858, 0.8437], ["Mg", 0.8229, 0.8254, 0.774], ["O", 0.2409, 0.1345, 0.734], ["Ge", 0.3833, 0.6792, 0.6891], ["O", 0.6616, 0.85, 0.6243], ["O", 0.4516, 0.8026, 0.7858], ["O", 0.6742, 0.3343, 0.9665], ["O", 0.3237, 0.6828, 0.6223], ["O", 0.0737, 0.5535, 0.8676], ["O", 0.9368, 0.5471, 0.6736], ["Ge", 0.0685, 0.6756, 0.8438], ["O", 0.3169, 0.4378, 0.7772], ["Mg", 0.8518, 0.1164, 0.7849], ["Ge", 0.0715, 0.1164, 0.93], ["Ge", 0.5197, 0.2049, 0.8506], ["O", 0.523, 0.545, 0.8405], ["O", 0.236, 0.6904, 0.6711], ["O", 0.4341, 0.596, 0.8959], ["O", 0.96, 0.0514, 0.7611], ["O", 0.5658, 0.1605, 0.818], ["Ge", 0.4308, 0.2338, 0.7309], ["O", 0.8167, 0.1477, 0.6241], ["O", 0.4375, 0.7519, 0.8514], ["Mg", 0.4335, 0.6238, 0.7589], ["Ge", 0.1899, 0.135, 0.8309], ["O", 0.2334, 0.813, 0.8285], ["O", 0.329, 0.6705, 0.9641], ["O", 0.8203, 0.6306, 0.9628], ["O", 0.939, 0.5567, 0.818], ["Ge", 0.3234, 0.8389, 0.6447], ["O", 0.1465, 0.3473, 0.9642], ["O", 0.5259, 0.9519, 0.7266], ["O", 0.968, 0.735, 0.8647], ["O", 0.8378, 0.6525, 0.6233], ["Ge", 0.0063, 0.3721, 0.9397], ["Mg", 0.3402, 0.4988, 0.9386], ["Ge", 0.9696, 0.7757, 0.904], ["Ge", 0.4725, 0.9971, 0.9052], ["O", 0.802, 0.3762, 0.7705], ["O", 0.4743, 0.4799, 0.9637], ["O", 0.1796, 0.8342, 0.6241], ["O", 0.7966, 0.6987, 0.8171], ["O", 0.2567, 0.2503, 0.9217], ["O", 0.9371, 0.8143, 0.6762], ["O", 0.5152, 0.0063, 0.9662], ["Ge", 0.2131, 0.7129, 0.9404], ["O", 0.5027, 0.4196, 0.7315], ["O", 0.492, 0.1753, 0.7608], ["O", 0.6451, 0.0266, 0.9155], ["O", 0.3562, 0.9813, 0.6702], ["O", 0.6842, 0.3374, 0.6238], ["O", 0.5296, 0.0728, 0.8706], ["Ge", 0.4108, 0.2379, 0.9337], ["O", 0.0066, 0.3329, 0.7929], ["O", 0.5095, 0.1871, 0.7034], ["O", 0.2238, 0.1163, 0.7949], ["O", 0.3537, 0.8091, 0.9112], ["Ge", 0.6312, 0.2643, 0.7864], ["O", 0.803, 0.6071, 0.9075], ["Ge", 0.5155, 0.5067, 0.6626], ["O", 0.0128, 0.025, 0.963], ["Ge", 0.1332, 0.7764, 0.7518], ["O", 0.8006, 0.9397, 0.8077], ["O", 0.0089, 0.5001, 0.9664], ["O", 0.5083, 0.5097, 0.6246], ["Ge", 0.4878, 0.9695, 0.7623], ["O", 0.3266, 0.1637, 0.6236], ["O", 0.6034, 0.4137, 0.7969], ["Ge", 0.8211, 0.5035, 0.6429], ["Ge", 0.9536, 0.6858, 0.6958], ["O", 0.1137, 0.1208, 0.6722], ["O", 0.3434, 0.1787, 0.8517], ["O", 0.5952, 0.6422, 0.6909], ["Ge", 0.1965, 0.4013, 0.8036], ["O", 0.5742, 0.3746, 0.9196], ["O", 0.6748, 0.8605, 0.9641], ["O", 0.4917, 0.9794, 0.6235], ["O", 0.2177, 0.5656, 0.8169], ["Ge", 0.5059, 0.0153, 0.6929], ["Ge", 0.9665, 0.476, 0.7877], ["Ge", 0.2403, 0.2285, 0.647], ["O", 0.19, 0.8273, 0.9648], ["Ge", 0.5427, 0.674, 0.8665], ["O", 0.8569, 0.3942, 0.9219], ["Ge", 0.648, 0.594, 0.7231], ["Ge", 0.6898, 0.0022, 0.647], ["O", 0.1168, 0.7678, 0.7149], ["Mg", 0.1701, 0.5156, 0.6454], ["O", 0.3008, 0.9122, 0.7636], ["O", 0.3439, 0.162, 0.9668], ["O", 0.6535, 0.1241, 0.6692], ["O", 0.0936, 0.6082, 0.7653], ["O", 0.7286, 0.8114, 0.8668]]}, "definitions": "The barrier for holes is the channel's valence edge less the insulator's, and that for electrons is the insulator's conduction edge less the channel's. By our own rule, the glass's valence edge passes over one filled level for every 20 anions, which in oxides usually puts it 0.2 to 0.7 eV under the highest, and with nitrogen can put it further. Its conduction edge passes over up to as many empty levels that are spread over fewer than ten atoms.", "run_times": ["r²SCAN and HSE06 on the channel's crystal (8 atoms): 8 s on 16 vCPUs (Intel Xeon).", "melt, quench and vibrations of the glass with PET-MAD, 6 runs (112 atoms): 919 to 2,977 s each on 4 vCPUs (AMD EPYC, Intel Xeon).", "r²SCAN relaxation of the glass in the DFT code, 6 runs (112 atoms): 230 to 579 s each on 16 vCPUs (AMD EPYC, Intel Xeon).", "levels of the glass in the DFT code, once with HSE06 and twice with dielectric-dependent PBE0, 6 runs (112 atoms): 541 to 1,096 s each on 16 vCPUs (Intel Xeon).", "melt and quench of the insulator on the channel with PET-MAD, 10 runs (292 atoms): 1,244 to 2,317 s each on 16 vCPUs (AMD EPYC).", "r²SCAN relaxation of the stack in the DFT code, 10 runs (388 atoms): 283 to 637 s each on 16 vCPUs (AMD EPYC, Intel Xeon)."]}